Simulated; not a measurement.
{"formula": "MgAu2F8", "space_group": "P2_1/c", "property": "band gap's change with temperature", "method": {"name": "the non-adiabatic theory of Allen, Heine and Cardona, with r²SCAN's electrons and harmonic phonons from displaced atoms in a supercell, and a learned potential's thermal expansion", "program": "VASP 6.6.1, with our DFT code for the Born charges, the electronic permittivity and the expansion's effect on the gap; UPET 0.3.1 for the learned potentials; phonopy 4.13.0 to test the phonons; and our own scripts for the force constants, the longest polar waves, Fröhlich's estimate and the expansion", "known_error": "In our tests on tetrahedral group IV, III–V and II–VI semiconductors, 12 slopes near 300 K were typically 12% off measurement, mostly too gentle, and 15 zero-point shifts 40% off (most against the values in Miglio et al., arXiv:2011.12765), mostly too large in size, but other crystals may err far more: in LiH the method missed nearly all of the gap's measured fall from 0 to 300 K."}, "notes": ["The thermal expansion is by the quasi-harmonic approximation to first order, in the learned potential PET-OMAD, on a structure that the potential relaxed and DFT didn't. Its strains are put on the cell that is given, and DFT gives their effect on the gap.", "Such potentials' expansions are typically 10 to 20% off measurement, and sometimes far more, and they often err on which axis expands more.", "The phonons were calculated in one supercell, of 88 atoms and with one wave vector for its electrons, and interpolated to a mesh of 16×16×8, with a correction for longer polar waves.", "A broadening of the levels by 20 meV leaves the polar phonons' part of the slope unsure by about 20%, and usually too steep.", "With Au, spin–orbit coupling can change an edge and its shift.", "Each shift, and each change of the cell, is from the static crystal, whose atoms are at rest. A band edge's shift is positive upward in energy. The edges' wave vectors are the ground state's, and a real or warm crystal may order its valleys otherwise. Excitons, spin–orbit coupling and the phonons' anharmonicity are left out.", "Fröhlich's binding, αħω, is what the field of the polar phonons alone would give a carrier at its band edge, and is only for comparison. Its mass is the square of the mean of √m over directions and over the edge's bands, a polar phonon's energy from the edge.", "A band edge's k is in the reciprocal vectors of the cell that is given.", "The remaining notes are on the crystal's structure and ground state.", "In our tests on compounds of Rh, Ir, Pd, Pt or Au with oxygen or a halogen, the gap in r²SCAN was typically 30 to 50% narrower than HSE06's, which may itself be too wide.", "With spin–orbit coupling a gap in r²SCAN is usually too narrow, so it needn't be nearer the real one than the gap without."], "caution": "Some of these results are doubtful; see the notes after them.", "structure": {"cell": {"a": 5.494, "b": 5.543, "c": 10.694, "beta": 109.55}, "sites": [["Mg", "2a", 0, 0, 0], ["Au", "4e", 0.3715, 0.206, 0.3363], ["F", "4e", 0.0739, 0.0986, 0.19], ["F", "4e", 0.1671, 0.2109, 0.4553], ["F", "4e", 0.3251, 0.6866, 0.521], ["F", "4e", 0.4287, 0.6974, 0.2788]], "relaxed_in": "r²SCAN", "starting_structure": "a measured one from the Crystallography Open Database"}, "values": {"slope_at_300_K_meV_per_K": null, "zero_point_shift_meV": null, "shift_at_300_K_meV": null}, "ground_state": {"method": "r²SCAN", "program": "our DFT code", "energy_above_hull_meV_per_atom": 0, "band_gap_eV": 2.57, "band_gap_with_spin_orbit_eV": 2.43, "magnetic_order": "none"}, "notes_on_the_results": {"notes": ["No value is given.", "In r²SCAN a phonon branch is imaginary or nearly so between the wave vectors that were calculated.", "Either the crystal is close to a distortion or the interpolation fails, and harmonic averages can't be trusted.", "The run's numbers follow all the same, and may be far off.", "Relaxed again for the vibrations, in the same cell, the atoms move by up to 0.01 Å.", "At a fixed lattice, zero-point motion moves the valence edge (at the zone-boundary point k = (0, 0.5, 0.5)) by +264 meV and the conduction edge (at the zone-boundary point k = (0.5, 0, 0)) by −414, and so the gap by −678.", "At 300 K these are +346, −550 and −896 meV.", "For comparison, the long-range field of polar phonons alone would bind a hole by 381 meV (α = 7.3, with ⟨√m⟩² = 8.9 electron masses), and an electron by 212 meV (α = 4.5, with ⟨√m⟩² = 2.7 electron masses).", "That is Fröhlich's αħω, with ε∞ = 2.6, ε₀ = 4.2 and a mean polar phonon of 49 meV.", "The phonons' mean energy is 36 meV.", "The atoms' root mean square displacements along one axis at 0 and 300 K are, in pm: F 6.6 and 13.8; Mg 5.3 and 10.7; Au 3.4 and 10.4.", "The expansion changes the volume by +1.05% at 0 K and +3.45% at 300 K, by which temperature it has changed a by +0.34%, b by +2.65% and c by +0.63%.", "That would move the gap by +1 meV at 0 K and +54 meV at 300 K, with a slope of +0.164 meV/K.", "A second learned potential, PET-MAD, gives its own expansion, likewise of a structure that it relaxed, which moves the gap by 0 meV at 0 K and +34 meV at 300 K, with a slope of +0.116 meV/K.", "In all, the gap lies −677 meV from the static crystal's at 0 K, and −842 meV at 300 K.", "Near 300 K it changes by −1.068 meV/K: −1.232 by vibrations and +0.164 by expansion.", "With the static gap of 2.57 eV in r²SCAN, that leaves 1.72 eV at 300 K.", "None of these shifts is settled.", "Halving that mesh moves the shifts at 0 and 300 K by 6 and 7 meV, and the slope by 0.02 meV/K.", "A hole couples so strongly that it may well trap itself, which this theory leaves out.", "Some phonons come out imaginary or next to zero from the interpolation, and the imaginary ones are left out.", "A second run, in a wider supercell, could outlast the 20 hours that a run is given here.", "In VASP's runs for the vibrations, the gap between the wave vectors of the ground state's edges is 2.39 eV before any shift.", "The remaining notes are on the crystal's structure and ground state.", "Learned potentials relaxed some other structures of this formula and put them higher, and DFT didn't calculate them, so one may still be lower."]}, "run_times": {"this_property": ["Our DFT code, r²SCAN single point (22 atoms, 48 k-points): 16 s on 4 vCPUs (AMD EPYC).", "Our DFT code, r²SCAN single point, 7 runs (22 atoms, 140 k-points): 8 to 13 s each on 16 vCPUs (AMD EPYC), summing to 81 s.", "Our DFT code, r²SCAN DFPT permittivity and Born charges with their ground state (22 atoms, 48 k-points, further k-points of its own for the field's response): 30 s on 16 vCPUs (AMD EPYC).", "The learned potential PET-OMAD, relaxation, and quasi-harmonic phonons in supercells (22-atom unit cell): 2.8 min on 16 vCPUs (AMD EPYC).", "Our DFT code, r²SCAN single point with band energies, 7 runs (22 atoms, 36 k-points): from 9 s (bands at 82 k-points) to 15 s (bands at 81 k-points) on 16 vCPUs (AMD EPYC), summing to 84 s.", "The learned potential PET-MAD, relaxation, and quasi-harmonic phonons in supercells (22-atom unit cell): 3.8 min on 16 vCPUs (AMD EPYC).", "Our DFT code, r²SCAN single point with band energies, 2 runs (22 atoms, 36 k-points, bands at 25 k-points): 7 to 9 s each on 16 vCPUs (AMD EPYC)."]}}